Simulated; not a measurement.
{"step": "C6H6* → CHCHCHCHCHCH*", "abbreviations": {"C6H6": "benzene, C6H6"}, "face": "Pt(111)", "about": "Part of a network of reactions for the thermal atomic layer deposition of Pt on itself. The slab was cut from the crystal at rev-vdW-DF2's lattice (a = 3.954 Å), and is 6.8 Å thick, with its lowest 50% of atoms held. In rev-vdW-DF2's tests of this slab with Cl, CO and an adatom, a finer k-mesh than the energies' moved an energy of adsorption by up to 0.02 eV (1.5%), a wider cell (where the site was the same) by 0.03 eV (1.7%), and more held layers by 0.04 eV (2.7%), where the percentages are of those energies' mean size.", "method": "Plane-wave PAW DFT in our DFT code. rev-vdW-DF2 made the structures and vibrations, from starts that learned potentials proposed, and r²SCAN+rVV10, optB88-vdW and RPBE are single points on those structures. optB88-vdW is close kin to rev-vdW-DF2, so their agreement shows little, and RPBE has no dispersion, so it binds large fragments too weakly. A star marks what is adsorbed. Each fragment is alone in its cell on a clean face, where a film that grows is crowded and rough. Energies are electronic, with no zero-point energy unless they say so. The slab is Pt76, with its lowest 38 atoms held, in a cell of 1.29 nm² by 22.5 Å, with a dipole correction. Its k-mesh is 2×2 shifted for structures and 3×3 shifted for energies, which are extrapolated from a Gaussian smearing of 0.2 eV. Each energy had a search for lower electronic states. rev-vdW-DF2's also tested for a magnet, and the other methods have spin only where it found one. Wavenumbers are with the slab held still, so by the reduced mass the stretch of a bond to one of its atoms is too low, by up to about half where that atom is much the lighter. Reactants and products are each at their lowest found, and apart, from runs that aren't among those timed here. Free molecules and solids were relaxed in rev-vdW-DF2 too, in cells and meshes of their own, and each method has one cutoff for them and the slab. Atoms count as bonded within 1.22 times the sum of their covalent radii plus 0.1 Å, and hollows of different stacking aren't told apart.", "search": "The learned potential PET-MAD began 18 scans and 40 guesses with the bonds half made, and refined the lowest, which it also tried at 24 other places. Another learned potential climbed from 32 copies of the lowest tops. DFT tried 3 of the lowest paths, and a lower one may exist. Moves between sites and conformers are taken to be faster than the step. One calculator jumped between all these structures, which is the likely cause of any warning on its trajectory's energy.", "known_errors": ["Against 15 barriers of small molecules on Ru, Rh, Ir and NiAl, derived from measurements (three are those of functionals that match molecular beams, one of them RPBE), the mean absolute error was 0.41 eV (46% of the mean size) in rev-vdW-DF2, 0.50 (55%) in r²SCAN+rVV10, 0.35 (39%) in optB88-vdW and 0.16 (18%) in RPBE. On average rev-vdW-DF2 put the 7 from the gas 0.56 eV (77%) too low, the 5 splittings on the surface 0.29 eV (31%) too low and the 3 recombinations 0.28 eV (22%) too high. In rev-vdW-DF2, 29 differences between them of over 0.2 eV (0.87 on average) were 58% off, and 86% had the right sign. So rev-vdW-DF2 missed our pass mark (0.2 eV and 25%, with differences under 50% off and 85% right in sign). RPBE met it. Trends between faces are barely tested. No measured case had a halogen, a precursor or a large ligand, or was on Mo or a silicide.", "A random 162 steps were searched again on PET-MAD alone, about three times as hard and from another seed. In rev-vdW-DF2 its top was over 0.1 eV lower (about 14% of a typical barrier) in 24, and that much higher in 11. Only 10 of the lower ones were converged saddles that lead to the products, and those were at most 0.5 eV lower.", "As a test of the program alone, VASP made r²SCAN+rVV10 single points on the same structures for 1099 steps of smaller fragments without spin. Its barriers differed from our DFT code's by a mean 0.004 eV (0.6% of their mean size), and by at most 0.03."], "outcome": "The top is a saddle that was converged on DFT's forces, with a negative curvature along its mode. DFT relaxations from its two sides gave the structures before and after it. Those could stop at 0.05 eV/Å, so either may be a shelf and no true minimum.", "top_above_the_reactants_eV": {"rev-vdW-DF2": 1.9, "r²SCAN+rVV10": 1.98, "optB88-vdW": 1.9, "RPBE": 1.88, "range": "0.10 eV, 5% of their mean size (0.08 eV without RPBE)"}, "top_above_the_free_molecule_eV": {"rev-vdW-DF2": -0.15, "r²SCAN+rVV10": -0.6, "optB88-vdW": 0.07, "RPBE": 1.65, "range": "2.25 eV, 364% of their mean size (0.67 eV without RPBE)", "signs": "differ"}, "reaction_energy_eV": {"rev-vdW-DF2": 0.99, "r²SCAN+rVV10": 0.9, "optB88-vdW": 1.06, "RPBE": 1.03, "range": "0.16 eV, 16% of their mean size (0.16 eV without RPBE)", "signs": "agree"}, "rates": {"about": "By transition-state theory, at kT/h over the highest in free energy of the top and the two sides, with no tunnelling, diffusion or count of equivalent paths. Where two fragments meet, a constant is per site, and is to be multiplied by both coverages. The adsorbate's atoms vibrate harmonically on a rigid slab, with imaginary modes and those under 50 cm⁻¹ raised to that, which understates the entropy of what is loosely bound.", "°C": [200, 300, 400], "forward": {"rev-vdW-DF2_zero_point_change_to_the_top_eV": -0.1, "rev-vdW-DF2_prefactor_over_the_top_at_300_°C_per_s": "1.7e+13", "log10_rate_constant_per_s": {"rev-vdW-DF2": [-6.1, -2.6, -0.2], "r²SCAN+rVV10": [-6.9, -3.3, -0.8], "optB88-vdW": [-6.1, -2.6, -0.2], "RPBE": [-5.9, -2.5, -0.1], "range": [1.0, 0.8, 0.7], "range_without_RPBE": [0.8, 0.7, 0.6]}}, "backward": {"rev-vdW-DF2_zero_point_change_to_the_top_eV": -0.03, "rev-vdW-DF2_prefactor_over_the_top_at_300_°C_per_s": "1.8e+13", "log10_rate_constant_per_s": {"rev-vdW-DF2": [3.8, 5.5, 6.7], "r²SCAN+rVV10": [2.1, 4.1, 5.5], "optB88-vdW": [4.6, 6.1, 7.2], "RPBE": [4.4, 6.0, 7.2], "range": [2.5, 2.0, 1.7], "range_without_RPBE": [2.5, 2.0, 1.7]}}, "from_the_gas": {"about": "Of an ideal gas that is trapped at every collision, and then either leaves or takes this step, on 15 sites a nm².", "collisions_per_site_and_s_at_10_Pa": [9100.0, 8300.0, 7700.0], "log10_chance_per_collision": {"rev-vdW-DF2": [-2.5, -2.8, -3.0], "r²SCAN+rVV10": [0.0, 0.0, -0.2], "optB88-vdW": [-4.9, -4.8, -4.7], "RPBE": [-21.8, -18.7, -16.5], "range": [21.8, 18.7, 16.3], "range_without_RPBE": [4.9, 4.8, 4.5]}}}, "in_rev-vdW-DF2": {"apart": {"C6H6*": "C to 1 Pt (×6)", "CHCHCHCHCHCH*": "C to 2 Pt (×2); C to 1 Pt (×4)"}, "along_the_path": {"before": {"eV_against_the_top_on_the_structures_mesh": -1.67, "parting_C1–C3_Å": 1.43, "bonded": "C to 1 Pt (×6)"}, "top": {"eV_against_the_top_on_the_structures_mesh": 0.0, "parting_C1–C3_Å": 2.07, "bonded": "C to 1 Pt (×4); C to 2 Pt"}, "after": {"eV_against_the_top_on_the_structures_mesh": -0.88, "parting_C1–C3_Å": 2.97, "bonded": "C to 2 Pt (×2); C to 1 Pt (×4)"}}, "at_the_top": {"bonds_to_the_slab_Å": {"C1–Pt(s)": [2.04], "C3–Pt(s)": [2.11, 2.18], "C5–Pt(s)": [2.19], "C7–Pt(s)": [2.19], "C9–Pt(s)": [2.13]}, "own_bonds_Å": {"C3–C5": 1.46, "C5–C7": 1.43, "C7–C9": 1.49, "C1–C11": 1.37, "C9–C11": 1.47}, "bader_charge_e": 0.05, "bader_charges_e": {"C1": -0.11, "C3": -0.14, "C5": -0.04, "C7": -0.04, "C9": -0.03, "C11": -0.01}, "work_function_eV": {"clean": 5.95, "with_it": 4.82}, "d_band_centre_of_the_bonded_atoms_when_clean_eV": -2.18, "largest_move_of_a_slab_atom_Å": 0.21, "wavenumbers_cm-1": "418i 129 151 182 298 364 404 417 470 505 557 611 734 793 829 834 842 887 917 954 993 1034 1108 1131 1184 1238 1317 1336 1385 1465 3008 3015 3029 3031 3052 3075", "structure_Å": "C1 0.00 0.00 2.10; H2 0.26 0.95 2.57; C3 1.70 -1.12 1.71; H4 2.31 -0.54 2.40; C5 1.35 -2.49 2.07; H6 2.13 -3.07 2.57; C7 0.01 -3.02 2.11; H8 -0.10 -4.02 2.54; C9 -1.21 -2.17 2.15; H10 -2.04 -2.68 2.65; C11 -1.01 -0.79 2.59; H12 -1.64 -0.41 3.40; Pt(s) 0.57 -0.24 0.16; Pt(s) 3.13 -1.44 0.09; Pt(s) 0.84 -3.30 0.10; Pt(s) -1.74 -2.06 0.09"}}, "notes": ["No barrier was sought between the gas and its adsorbed state."], "run_times": ["a search for a fragment's poses with the learned potential PET-MAD (88 atoms): 468 s on 16 vCPUs (Intel Xeon).", "a search for a step's saddles with the learned potential PET-MAD (88 atoms): 830 s on 16 vCPUs (AMD EPYC).", "rev-vdW-DF2 search for a saddle and its ends in our DFT code, with the learned potential PET-MAD choosing the steps, 2 runs (88 atoms): 956 to 978 s each on 16 vCPUs (AMD EPYC, Intel Xeon).", "rev-vdW-DF2 relaxation of a slab in our DFT code (76 atoms): 85 s on 16 vCPUs (Intel Xeon).", "rev-vdW-DF2 single point on a slab in our DFT code, with a search for lower electronic states, 3 runs (76 to 88 atoms): 46 to 1,281 s each on 16 vCPUs (AMD EPYC, Intel Xeon).", "r²SCAN+rVV10 single point on a slab in our DFT code, with a search for lower electronic states, 2 runs (76 to 88 atoms): 208 to 273 s each on 16 vCPUs (AMD EPYC).", "optB88-vdW single point on a slab in our DFT code, with a search for lower electronic states, 2 runs (76 to 88 atoms): 71 to 87 s each on 16 vCPUs (AMD EPYC).", "RPBE single point on a slab in our DFT code, with a search for lower electronic states, 2 runs (76 to 88 atoms): 78 to 143 s each on 16 vCPUs (AMD EPYC, Intel Xeon).", "searches for saddles and their ends with a learned potential, and not DFT (88 atoms): 18 s on one shared H100.", "rev-vdW-DF2 force constants of an adsorbate by finite differences in our DFT code, 2 runs (88 atoms): 957 to 2,743 s each on 16 vCPUs (AMD EPYC, Intel Xeon)."]}